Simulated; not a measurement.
{"formula": "DyPdGa2", "space_group": "Cmcm", "property": "surface energy and work function", "of": {"face": "(0 0 1)", "termination": "Ga, with DyPd at 1.28 Å beneath it as cut"}, "method": {"name": "r²SCAN on a slab", "program": "our DFT code", "known_error": "In our r²SCAN tests, work functions were 0.2 eV too low on average and up to 0.7 (37 faces of 16 crystals), and five elements' mean surface energies within 21% of measurement; compounds' are untested."}, "notes": ["The surface stress is rough: in our test on one face of a metal, it went from 0.8 to 1.9 N/m with the mesh and the thickness.", "The cut breaks 18.0 Dy–Ga (3.00 Å), 9.0 Pd–Ga (2.65 Å) and 4.5 Ga–Ga (2.65 Å) bonds per nm², for the two new faces together.", "The slab is bare and stoichiometric. A learned potential (PET-OMat) chose its cut and starting positions, from which r²SCAN relaxed it. A reconstruction may have been missed, and no other thickness was tried.", "The remaining notes are on the crystal's structure and ground state.", "Dy is calculated as trivalent, with its 4f electrons held in the core, so their moment and levels are left out. Its PAW file is pslibrary's, regenerated with an added f projector that was set by agreement with VASP."], "values": {"surface_energy_J_per_m2": 1.48, "work_function_eV": 4.03, "tensile_surface_stress_averaged_over_directions_N_per_m": 1.1, "outer_atoms_move_out_from_slab_middle_A": {"Ga": -0.25}}, "structure": {"cell": {"a": 4.407, "b": 10.066, "c": 6.561}, "sites": [["Dy", "4c", 0, 0.0895, 0.25], ["Pd", "4c", 0, 0.7996, 0.25], ["Ga", "8f", 0, 0.3731, 0.0545]], "relaxed_in": "r²SCAN", "starting_structure": "a calculated one from the Materials Project", "slab": {"atoms": 16, "thickness_A": 13.1, "surface_cell": {"a": 4.41, "b": 5.49, "gamma": 66.4}}}, "ground_state": {"method": "r²SCAN", "program": "our DFT code", "energy_above_hull_meV_per_atom": 0, "magnetic_order_without_4f_moments": "none"}, "run_times": {"this_property": ["The learned potential PET-OMat, first guess at the structure, which DFT may not use (8 atoms): 8 s on 4 vCPUs (AMD EPYC).", "The learned potential PET-OMat, screening and relaxations of candidate slabs, 3 runs (at most 112 atoms): from 36 s (1 face) to 4.5 min (13 faces) on 16 vCPUs (AMD EPYC), summing to 5.8 min.", "Our DFT code, r²SCAN relaxation in a fixed cell, 3 runs (cell with vacuum): from 24 s (16 atoms, 81 k-points, 5 steps) to 40 s (24 atoms, 54 k-points, 6 steps) on 16 vCPUs (AMD EPYC), summing to 97 s.", "Our DFT code, r²SCAN single point, 6 runs: from 14 s (8 atoms, 1,521 k-points) to 39 s (24 atoms, 90 k-points, cell with vacuum) on 16 vCPUs (AMD EPYC), summing to 2.3 min.", "Together these used 2.6 vCPU-hours.", "These runs were for 3 cuts of its faces together."]}}